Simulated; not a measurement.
{"formula": "Mn2Pt9Bi", "space_group": "P4/mmm", "property": "relaxed structure and formation energy", "method": {"name": "r²SCAN", "program": "dft", "known_error": "On magnetic metals in our tests, it missed measured formation enthalpies by 0.08 eV per atom and volumes by 2% on average. Its competing phases and elements may have used any of our builds. Put on one zero, their energies agreed within 0.13 meV per atom in nine of ten, but about one magnetic run in fifty ended in another state."}, "notes": ["A learned potential took the relaxation's first steps, and DFT finished it. No distortion of lower symmetry was looked for, except any that an order of spins or orbitals brings, so the crystal may be unstable against one.", "The values with spin–orbit coupling rest on a further run, with no atom moved and the spins started along c. All the others leave it out. In our tests on four compounds of Pb, formation energies lay 0.12 eV per atom below measured enthalpies on average without the coupling, and 0.03 below with it.", "The hull is built from a list of measured and predicted phases of these elements, in the same method. Most of those were relaxed by a learned potential and then loosely by DFT, which in a few left the potential's cell as it was.", "In our tests the cohesive energies of 22 transition metals missed by 0.4 eV per atom on average, and a compound carries its elements' errors in proportion.", "Without spin–orbit coupling, which lowers free atoms of Tl, Pb, Bi and Po, the cohesive energy is too high.", "The states at the Fermi level are averaged over about 0.1 eV.", "A label such as Pt1 counts that element's sites, in the structure's order.", "The formation energy is relative to antiferromagnetic δ-Mn (lower in r²SCAN than its usual form), fcc Pt and rhombohedral Bi.", "Our list of phases has no other structure of this formula, so none was compared.", "r²SCAN can give a metal moments that are too large, or that the real one lacks, and can choose the wrong order."], "caution": "Some of these results are doubtful; see the notes after them.", "structure": {"cell": {"a": 3.966, "c": 12.112}, "sites": [["Mn", "2g", 0, 0, 0.3424], ["Pt", "1c", 0.5, 0.5, 0], ["Pt", "2e", 0, 0.5, 0.5], ["Pt", "2h", 0.5, 0.5, 0.3404], ["Pt", "4i", 0, 0.5, 0.1827], ["Bi", "1a", 0, 0, 0]], "relaxed_in": "r²SCAN", "before_relaxation": {"source": "a calculated one from the Alexandria database", "space_group": "P4/mmm", "cell": {"a": 3.997, "c": 12.153}, "sites": [["Mn", "2g", 0, 0, 0.3426], ["Pt", "1c", 0.5, 0.5, 0], ["Pt", "2e", 0, 0.5, 0.5], ["Pt", "2h", 0.5, 0.5, 0.3409], ["Pt", "4i", 0, 0.5, 0.1838], ["Bi", "1a", 0, 0, 0]]}}, "values": {"formation_energy_eV_per_atom": -0.35, "energy_above_hull_meV_per_atom": 46, "cohesive_energy_eV_per_atom": 5.34, "band_gap_eV": 0.0, "states_at_fermi_level_per_eV_per_atom": 0.64, "unenhanced_sommerfeld_coefficient_mJ_per_K2_per_mol_of_atoms": 1.5, "density_g_per_cm3": 18.09, "volume_Å3_per_atom": 15.87, "magnetic_order": "ferromagnetic", "kind_of_order_is_decided_in_this_method": false, "net_moment_μB_per_formula_unit": 10.07, "formation_energy_with_spin_orbit_eV_per_atom": -0.297, "band_gap_with_spin_orbit_eV": 0.0, "states_at_fermi_level_with_spin_orbit_per_eV_per_atom": 0.65, "dimensions_of_bonding": 3, "is_polar": false, "nearest_neighbours_Å": {"Mn–Pt": 2.75, "Pt–Pt": 2.75, "Pt–Bi": 2.8}, "neighbours": {"Mn": "12 Pt (4 at 2.75, 4 at 2.77 and 4 at 2.80 Å) [cuboctahedron]", "Pt1": "4 Bi at 2.80 Å and 8 Pt at 2.97 Å [cuboctahedron]", "Pt2": "4 Mn at 2.75 Å and 8 Pt (4 at 2.77 and 4 at 2.80 Å) [cuboctahedron]", "Pt3": "8 Pt (4 at 2.75 and 4 at 2.77 Å) and 4 Mn at 2.80 Å [cuboctahedron]", "Pt4": "8 Pt (2 at 2.75, 4 at 2.80 and 2 at 2.97 Å), 2 Mn at 2.77 Å and 2 Bi at 2.97 Å [cuboctahedron]", "Bi": "12 Pt (4 at 2.80 and 8 at 2.97 Å) [cuboctahedron]"}, "shortest_distances_of_other_pairs_Å": {"Mn–Mn": 3.82, "Bi–Bi": 3.97}, "lowest_mixture_of_other_formulas": [{"formula": "MnPt5", "space_group": "Cmmm", "share_of_atoms": 0.5, "formation_energy_eV_per_atom": -0.357, "structure_is_from": "Alexandria"}, {"formula": "MnPt3", "space_group": "Pm-3m", "share_of_atoms": 0.333, "formation_energy_eV_per_atom": -0.515, "structure_is_from": "the Materials Project"}, {"formula": "PtBi", "space_group": "P6_3/mmc", "share_of_atoms": 0.167, "formation_energy_eV_per_atom": -0.277, "structure_is_from": "the Materials Project"}], "energy_above_that_mixture_meV_per_atom": 46}, "notes_on_the_results": {"notes": ["The magnetic order is undecided, since the lowest states are too close to rank with confidence."]}, "run_times": {"relaxation_and_ground_state": ["The learned potential PET-OMat, first guess at the structure, which DFT may not use (12 atoms): 9 s on 4 vCPUs (AMD EPYC).", "r²SCAN single point, 4 runs (12 atoms, spin-polarised): from 20 s (50 k-points) to 51 s (256 k-points, light settings) on 4 vCPUs (Intel Xeon), summing to 2.5 min.", "r²SCAN single point, 14 runs (spin-polarised): from 20 s (12 atoms, 484 k-points) to 86 s (48 atoms, 64 k-points, light settings) on 16 vCPUs (Intel Xeon), summing to 8.6 min.", "r²SCAN relaxation, 2 runs (spin-polarised): 13 s (12 atoms, 196 k-points, 5 steps) and 86 s (24 atoms, 242 k-points, 4 steps) on 16 vCPUs (Intel Xeon).", "r²SCAN single point with band energies (12 atoms, 484 k-points, bands at 126 k-points, spin-polarised): 42 s on 16 vCPUs (Intel Xeon).", "r²SCAN single point with density of states (12 atoms, 150 k-points, 1,200-point k-mesh for the density of states, spin-polarised): 19 s on 16 vCPUs (Intel Xeon).", "r²SCAN+SOC single point with density of states (12 atoms, 150 k-points, 1,200-point k-mesh for the density of states): 57 s on 16 vCPUs (Intel Xeon).", "Together these used 3.4 vCPU-hours."]}}